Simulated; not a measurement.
{"formula": "Gd4Al4O11", "space_group": "Pm", "property": "infrared spectrum", "method": {"name": "r²SCAN, from the harmonic vibrations at Γ and the Born charges, with those charges from Berry phases, and with the electronic permittivity in PBEsol", "program": "dft", "known_error": "In our tests of r²SCAN on 200 measured infrared and Raman lines of 41 crystals, half of the frequencies were within 1.6% and nine in ten within 7%, soft ones worst, but no intensity was compared with a measurement; none of those tests was on a magnet."}, "notes": ["By symmetry, the optical modes are 30A′ + 24A″, seen in both Raman and infrared spectra.", "Only a few kinds of bond are examined in naming a mode's motion, so it may also stretch others.", "The lines are at their harmonic, transverse frequencies. Stability away from Γ wasn't calculated. Intensities are areas, averaged over directions and for a mole of the formula as it's written. A relative one has the largest as 100. Brackets give the direction of the field that is absorbed. Only the main shares of the kinetic energy are given.", "The remaining notes are on the crystal's structure and ground state.", "The gap in r²SCAN is typically 20 to 30% too narrow, by our tests.", "r²SCAN can choose the wrong magnetic order, or give one to a crystal that really has none."], "caution": "Some of these results are doubtful; see the notes after them.", "values": {"infrared_active_lines": 54, "strongest_line_cm-1": 406, "its_intensity_km_per_mol": 2277, "total_intensity_km_per_mol": 18065, "highest_polar_longitudinal_frequency_cm-1": 742, "lines": [{"frequency_cm-1": 88, "symmetry": "A′ (⊥ b)", "relative_intensity": 0, "raman_active": true, "kinetic_energy": "Gd 93%"}, {"frequency_cm-1": 95, "symmetry": "A″ (∥ b)", "relative_intensity": 0, "raman_active": true, "kinetic_energy": "Gd 96%"}, {"frequency_cm-1": 97, "symmetry": "A′ (⊥ b)", "relative_intensity": 2, "raman_active": true, "kinetic_energy": "Gd 96%"}, {"frequency_cm-1": 119, "symmetry": "A′ (⊥ b)", "relative_intensity": 2, "raman_active": true, "kinetic_energy": "Gd 93%"}, {"frequency_cm-1": 124, "symmetry": "A′ (⊥ b)", "relative_intensity": 3, "raman_active": true, "kinetic_energy": "Gd 92%"}, {"frequency_cm-1": 140, "symmetry": "A′ (⊥ b)", "relative_intensity": 0, "raman_active": true, "kinetic_energy": "Gd 93%"}, {"frequency_cm-1": 142, "symmetry": "A′ (⊥ b)", "relative_intensity": 0, "raman_active": true, "kinetic_energy": "Gd 98%"}, {"frequency_cm-1": 143, "symmetry": "A″ (∥ b)", "relative_intensity": 0, "raman_active": true, "kinetic_energy": "Gd 99%"}, {"frequency_cm-1": 168, "symmetry": "A″ (∥ b)", "relative_intensity": 1, "raman_active": true, "kinetic_energy": "Gd 76%, O 23%"}, {"frequency_cm-1": 196, "symmetry": "A′ (⊥ b)", "relative_intensity": 73, "raman_active": true, "kinetic_energy": "O 49%, Gd 33%, Al 18%"}, {"frequency_cm-1": 198, "symmetry": "A′ (⊥ b)", "relative_intensity": 71, "raman_active": true, "kinetic_energy": "O 53%, Gd 30%, Al 17%"}, {"frequency_cm-1": 199, "symmetry": "A″ (∥ b)", "relative_intensity": 19, "raman_active": true, "kinetic_energy": "O 78%, Gd 19%"}, {"frequency_cm-1": 204, "symmetry": "A″ (∥ b)", "relative_intensity": 51, "raman_active": true, "kinetic_energy": "O 53%, Gd 29%, Al 18%"}, {"frequency_cm-1": 220, "symmetry": "A′ (⊥ b)", "relative_intensity": 7, "raman_active": true, "kinetic_energy": "O 93%"}, {"frequency_cm-1": 222, "symmetry": "A′ (⊥ b)", "relative_intensity": 0, "raman_active": true, "kinetic_energy": "O 88%"}, {"frequency_cm-1": 236, "symmetry": "A″ (∥ b)", "relative_intensity": 3, "raman_active": true, "kinetic_energy": "O 58%, Al 40%"}, {"frequency_cm-1": 248, "symmetry": "A″ (∥ b)", "relative_intensity": 0, "raman_active": true, "kinetic_energy": "O 59%, Al 41%"}, {"frequency_cm-1": 293, "symmetry": "A″ (∥ b)", "relative_intensity": 45, "raman_active": true, "kinetic_energy": "Al 70%, O 30%"}, {"frequency_cm-1": 306, "symmetry": "A′ (⊥ b)", "relative_intensity": 0, "raman_active": true, "kinetic_energy": "O 97%"}, {"frequency_cm-1": 314, "symmetry": "A′ (⊥ b)", "relative_intensity": 2, "raman_active": true, "kinetic_energy": "Al 55%, O 45%"}, {"frequency_cm-1": 330, "symmetry": "A′ (⊥ b)", "relative_intensity": 0, "raman_active": true, "kinetic_energy": "O 86%"}, {"frequency_cm-1": 345, "symmetry": "A″ (∥ b)", "relative_intensity": 0, "raman_active": true, "kinetic_energy": "O 90%"}, {"frequency_cm-1": 358, "symmetry": "A′ (⊥ b)", "relative_intensity": 1, "raman_active": true, "kinetic_energy": "O 86%"}, {"frequency_cm-1": 370, "symmetry": "A′ (⊥ b)", "relative_intensity": 8, "raman_active": true, "kinetic_energy": "O 85%"}, {"frequency_cm-1": 371, "symmetry": "A″ (∥ b)", "relative_intensity": 1, "raman_active": true, "kinetic_energy": "O 92%"}, {"frequency_cm-1": 385, "symmetry": "A″ (∥ b)", "relative_intensity": 0, "raman_active": true, "kinetic_energy": "O 91%"}, {"frequency_cm-1": 402, "symmetry": "A′ (⊥ b)", "relative_intensity": 0, "raman_active": true, "kinetic_energy": "O 73%, Al 24%"}, {"frequency_cm-1": 406, "symmetry": "A″ (∥ b)", "relative_intensity": 100, "raman_active": true, "kinetic_energy": "Al 60%, O 40%"}, {"frequency_cm-1": 418, "symmetry": "A′ (⊥ b)", "relative_intensity": 31, "raman_active": true, "kinetic_energy": "O 77%, Al 22%"}, {"frequency_cm-1": 426, "symmetry": "A′ (⊥ b)", "relative_intensity": 74, "raman_active": true, "kinetic_energy": "O 54%, Al 45%"}, {"frequency_cm-1": 427, "symmetry": "A″ (∥ b)", "relative_intensity": 0, "raman_active": true, "kinetic_energy": "Al 51%, O 49%"}, {"frequency_cm-1": 432, "symmetry": "A″ (∥ b)", "relative_intensity": 18, "raman_active": true, "kinetic_energy": "O 51%, Al 49%"}, {"frequency_cm-1": 446, "symmetry": "A′ (⊥ b)", "relative_intensity": 78, "raman_active": true, "kinetic_energy": "O 56%, Al 43%"}, {"frequency_cm-1": 452, "symmetry": "A′ (⊥ b)", "relative_intensity": 31, "raman_active": true, "kinetic_energy": "Al 57%, O 43%", "motion": "stretches Al–O"}, {"frequency_cm-1": 471, "symmetry": "A′ (⊥ b)", "relative_intensity": 33, "raman_active": true, "kinetic_energy": "Al 51%, O 48%", "motion": "stretches Al–O"}, {"frequency_cm-1": 473, "symmetry": "A″ (∥ b)", "relative_intensity": 0, "raman_active": true, "kinetic_energy": "O 98%", "motion": "stretches Al–O"}, {"frequency_cm-1": 477, "symmetry": "A′ (⊥ b)", "relative_intensity": 13, "raman_active": true, "kinetic_energy": "O 86%", "motion": "stretches Al–O"}, {"frequency_cm-1": 487, "symmetry": "A″ (∥ b)", "relative_intensity": 6, "raman_active": true, "kinetic_energy": "Al 88%", "motion": "stretches Al–O"}, {"frequency_cm-1": 492, "symmetry": "A″ (∥ b)", "relative_intensity": 1, "raman_active": true, "kinetic_energy": "Al 89%", "motion": "stretches Al–O"}, {"frequency_cm-1": 492, "symmetry": "A′ (⊥ b)", "relative_intensity": 27, "raman_active": true, "kinetic_energy": "O 81%, Al 18%"}, {"frequency_cm-1": 502, "symmetry": "A″ (∥ b)", "relative_intensity": 5, "raman_active": true, "kinetic_energy": "O 80%, Al 20%", "motion": "stretches Al–O"}, {"frequency_cm-1": 512, "symmetry": "A″ (∥ b)", "relative_intensity": 0, "raman_active": true, "kinetic_energy": "O 99%"}, {"frequency_cm-1": 534, "symmetry": "A′ (⊥ b)", "relative_intensity": 7, "raman_active": true, "kinetic_energy": "Al 52%, O 45%"}, {"frequency_cm-1": 541, "symmetry": "A′ (⊥ b)", "relative_intensity": 0, "raman_active": true, "kinetic_energy": "O 52%, Al 45%"}, {"frequency_cm-1": 565, "symmetry": "A′ (⊥ b)", "relative_intensity": 0, "raman_active": true, "kinetic_energy": "O 99%"}, {"frequency_cm-1": 623, "symmetry": "A″ (∥ b)", "relative_intensity": 0, "raman_active": true, "kinetic_energy": "O 89%", "motion": "stretches Al–O"}, {"frequency_cm-1": 630, "symmetry": "A′ (⊥ b)", "relative_intensity": 20, "raman_active": true, "kinetic_energy": "O 78%, Al 22%", "motion": "stretches Al–O"}, {"frequency_cm-1": 636, "symmetry": "A″ (∥ b)", "relative_intensity": 2, "raman_active": true, "kinetic_energy": "O 89%", "motion": "stretches Al–O"}, {"frequency_cm-1": 638, "symmetry": "A′ (⊥ b)", "relative_intensity": 12, "raman_active": true, "kinetic_energy": "O 73%, Al 26%", "motion": "stretches Al–O"}, {"frequency_cm-1": 648, "symmetry": "A″ (∥ b)", "relative_intensity": 4, "raman_active": true, "kinetic_energy": "O 91%", "motion": "stretches Al–O"}, {"frequency_cm-1": 656, "symmetry": "A″ (∥ b)", "relative_intensity": 11, "raman_active": true, "kinetic_energy": "O 96%", "motion": "stretches Al–O"}, {"frequency_cm-1": 658, "symmetry": "A′ (⊥ b)", "relative_intensity": 24, "raman_active": true, "kinetic_energy": "O 90%", "motion": "stretches Al–O"}, {"frequency_cm-1": 708, "symmetry": "A′ (⊥ b)", "relative_intensity": 0, "raman_active": true, "kinetic_energy": "O 99%", "motion": "stretches Al–O"}, {"frequency_cm-1": 739, "symmetry": "A″ (∥ b)", "relative_intensity": 2, "raman_active": true, "kinetic_energy": "O 100%", "motion": "stretches Al–O"}]}, "structure": {"cell": {"a": 5.243, "b": 7.415, "c": 5.298, "beta": 90.17}, "sites": [["Gd", "1a", 0, 0, 0], ["Gd", "1a", 0.4848, 0, 0.5013], ["Gd", "1b", 0.4994, 0.5, 0.5746], ["Gd", "1b", 0.9855, 0.5, 0.0781], ["Al", "2c", 0.4931, 0.2511, 0.0383], ["Al", "2c", 0.9919, 0.2515, 0.5392], ["O", "1a", 0.5633, 0, 0.0547], ["O", "1a", 0.9211, 0, 0.5516], ["O", "1b", 0.422, 0.5, 0.0233], ["O", "2c", 0.2094, 0.2144, 0.2553], ["O", "2c", 0.2766, 0.2126, 0.7536], ["O", "2c", 0.7098, 0.2891, 0.3228], ["O", "2c", 0.7767, 0.2862, 0.823]], "relaxed_in": "r²SCAN", "starting_structure": "a calculated one from the Open Quantum Materials Database"}, "ground_state": {"method": "r²SCAN", "program": "dft", "energy_above_hull_meV_per_atom": 75, "magnetic_order": "ferrimagnetic"}, "notes_on_the_results": {"notes": ["HSE06 gave no electronic permittivity. The response to a field didn't converge with the k-points of our usual mesh, and no finer one was run. So PBEsol stood in for HSE06. In our tests PBEsol+U's value was 8 to 34% above HSE06's in seven magnets, and 81% in one with a narrow gap, so it doesn't compare well with another crystal's in HSE06.", "The Born charges, as means over directions and each element's atoms, are 4.07 for Gd, 2.88 for Al and −2.53 for O. A line's dipole needn't follow from the mean Born charges, since their principal values run from 3.21 to 4.82 for Gd, from 2.16 to 3.32 for Al and from −3.25 to −2.11 for O.", "The remaining notes are on the crystal's structure and ground state.", "Its opposed Gd moments are equal, as in an antiferromagnet, and it counts as ferrimagnetic only because no symmetry relates their sites."]}, "run_times": {"this_property": ["r²SCAN finite-difference Γ-point phonons with their ground state (19 atoms, 108 k-points, spin-polarised): 23 min on 16 vCPUs (AMD EPYC).", "r²SCAN single point with Berry-phase polarisation, 65 runs (19 atoms, 245 k-points, spin-polarised): 1.8 to 8.1 min each on 16 vCPUs, summing to 3.3 h.", "HSE06 single point (19 atoms, 36 k-points, spin-polarised): 59 s on 16 vCPUs (AMD EPYC).", "HSE06 DFPT permittivity and Born charges with their ground state (19 atoms, 36 k-points, spin-polarised): 30 min on 32 vCPUs (AMD EPYC).", "PBEsol single point (19 atoms, 54 k-points, spin-polarised): 28 s on 4 vCPUs (AMD EPYC).", "PBEsol single point (19 atoms, 200 k-points, spin-polarised): 25 s on 16 vCPUs (AMD EPYC).", "PBEsol single point with band energies, 2 runs (19 atoms, 200 k-points, spin-polarised): 31 s (bands at 30 k-points) and 64 s (bands at 189 k-points) on 16 vCPUs (AMD EPYC).", "PBEsol DFPT permittivity and Born charges with their ground state (19 atoms, 200 k-points, 1,960-point k-mesh for the field's response in a reduced basis, spin-polarised): 10 min on 32 vCPUs (AMD EPYC).", "Together these used 81 vCPU-hours."]}}